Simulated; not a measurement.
{"material": "amorphous Lu₂Zn₂O₅ on Si", "family": "amorphous insulators on silicon, germanium and other cubic channels", "design": {"channel": "Si", "host": "Lu", "guest": "Zn", "share": 0.5, "nitrogen": 0}, "what": "one periodic stack of amorphous Lu₂Zn₂O₅ and Si(001), with two interfaces", "formula": "Lu28Zn28O86Si88", "method": "A stack is periodic, with two abrupt interfaces on Si(001), and has no native oxide, interlayer, hydrogen or fixed charge. The insulator has just enough extra anions to take the electrons of the faces' cut bonds. The insulator was melted and quenched between the faces by the learned potential PET-MAD, with every mass set to 25 u, under restraints that keep the channel whole, its back bonds free of anions, the anions apart and the film unpolarised. Then r²SCAN relaxed it for up to about eight steps at one k-point, with the channel's inner planes held, and lined up the two sides by the potentials at their atoms. The insulator's edges are medians over 6 cells of the glass alone, which PET-MAD quenched and r²SCAN relaxed. They are from PBE0 with 1/ε∞ of exact exchange, in one snapshot of PET-MAD's zero-point and 300 K vibrations. The channel's edges are HSE06's at r²SCAN's lattice, with the valence edge raised as spin–orbit coupling raises r²SCAN's. The code is our DFT code, but for the channel's lattice and spin–orbit shift and the glass's ε∞, which are VASP's.", "check_against_measurements": {"summary": "This method failed its check, against internal photoemission from one group on 12 channels and photoemission from seven groups on silicon. Between channels, a change in the insulator's conduction edge over the channel's valence edge was 0.68 eV off (root mean square), where 0.5 was allowed and predicting no change gives 0.70. A change of insulator was 0.69 eV off for electrons, against 0.64, and 0.87 for holes, against 0.92. Without silica, both were about twice as far off as predicting no change. Against internal photoemission, the conduction edges of insulators other than silica lay 0.5 eV too low on silicon, on average, and 0.5 eV too high on germanium. Barriers for holes were 0.7 eV too high on average, and Al₂O₃'s and HfO₂'s on silicon 0.9 to 2.3 eV too high. Nine of the alloy channels weren't compared, SiGe among them. The channel's gap, which the barrier for electrons subtracts, is unchecked, as are the density, the permittivity and the bonds.", "properties": {}}, "caveats": ["The potential feels no long-range field, and it sets where the ions near the interface end up, and so the interface's dipole. Melting eight pairs again in r²SCAN moved their mean barriers by up to 0.7 eV, and the standard errors leave that out.", "A stack has a gap if r²SCAN gives it over 0.3 eV at its one k-point. The others are averaged in, and the mean is unsound if they are the majority.", "By our own rule, a cell is partly crystallised if its cations' strongest Bragg peak is over half a perfect crystal's. Glassy ones have 0.15 to 0.4 of it, and some lie between.", "The hybrid's gaps of these glasses can miss those of real films by about 2 eV either way. Silica's is 9.9 eV against a measured 8.9 (Afanas'ev and Stesmans, 2000)."], "against_photoemission": "This very pair wasn't compared. In the check's LaLuO₃ on Si, the insulator's conduction edge over the channel's valence edge is 0.12 eV below one group's measured value, and the barrier for holes is 0.21 eV above what follows from that group's gap of the insulator. In the check's Lu₂O₃ on Si, the insulator's conduction edge over the channel's valence edge is 0.32 eV below one group's measured value, and the barrier for holes is 0.57 eV above what follows from that group's gap of the insulator. This design may miss by another amount.", "this_stack": {"electron_barrier_ev": 0.682, "hole_barrier_ev": 2.602, "r2scan_gap_at_one_k_point_ev": 1.258}, "mean_of_all_stacks": {"electron_barrier_ev": 0.753, "hole_barrier_ev": 2.529, "percent_with_a_gap": 60.0}, "partly_crystallised": false, "strongest_bragg_peak_of_the_cations": 0.25, "mean_atom_of_the_channel_faces": {"bonds_to_insulator_anions": 2.0, "bonds_to_insulator_cations": 0.0, "bonds_along_the_face": 0.0, "share_with_under_four_bonds": 0.0}, "largest_force_left_ev_angstrom": 0.125, "quench_ps": 15.0, "structure_from_learned_potential": {"lattice_angstrom": [[10.88, 0.0, 0.0], [0.0, 10.88, 0.0], [0.0, 0.0, 31.487]], "sites_fractional": [["Si", 0.9774, 0.9747, 0.4291], ["Si", 0.272, 0.2746, 0.4315], ["Si", 0.9773, 0.4701, 0.4285], ["Si", 0.268, 0.7696, 0.4354], ["Si", 0.4838, 0.975, 0.4401], ["Si", 0.7672, 0.2616, 0.4291], ["Si", 0.4805, 0.4829, 0.4319], ["Si", 0.7743, 0.7618, 0.43], ["Si", 0.1293, 0.3742, 0.3871], ["Si", 0.3809, 0.1218, 0.3937], ["Si", 0.1298, 0.8736, 0.3895], ["Si", 0.3724, 0.6273, 0.3907], ["Si", 0.6238, 0.3747, 0.3891], ["Si", 0.8751, 0.1214, 0.387], ["Si", 0.6229, 0.8728, 0.3924], ["Si", 0.8786, 0.6217, 0.3869], ["Si", 0.0019, 0.2475, 0.3451], ["Si", 0.2518, 0.0036, 0.3472], ["Si", 0.0044, 0.7499, 0.3454], ["Si", 0.2507, 0.504, 0.3455], ["Si", 0.4994, 0.2471, 0.3469], ["Si", 0.7455, 0.9971, 0.3462], ["Si", 0.5004, 0.7492, 0.347], ["Si", 0.7472, 0.5, 0.3453], ["Si", 0.125, 0.125, 0.3023], ["Si", 0.375, 0.375, 0.3023], ["Si", 0.125, 0.625, 0.3023], ["Si", 0.375, 0.875, 0.3023], ["Si", 0.625, 0.125, 0.3023], ["Si", 0.875, 0.375, 0.3023], ["Si", 0.625, 0.625, 0.3023], ["Si", 0.875, 0.875, 0.3023], ["Si", 0.0, 0.0, 0.2591], ["Si", 0.25, 0.25, 0.2591], ["Si", 0.0, 0.5, 0.2591], ["Si", 0.25, 0.75, 0.2591], ["Si", 0.5, 0.0, 0.2591], ["Si", 0.75, 0.25, 0.2591], ["Si", 0.5, 0.5, 0.2591], ["Si", 0.75, 0.75, 0.2591], ["Si", 0.125, 0.375, 0.216], ["Si", 0.375, 0.125, 0.216], ["Si", 0.125, 0.875, 0.216], ["Si", 0.375, 0.625, 0.216], ["Si", 0.625, 0.375, 0.216], ["Si", 0.875, 0.125, 0.216], ["Si", 0.625, 0.875, 0.216], ["Si", 0.875, 0.625, 0.216], ["Si", 0.0, 0.25, 0.1728], ["Si", 0.25, 0.0, 0.1728], ["Si", 0.0, 0.75, 0.1728], ["Si", 0.25, 0.5, 0.1728], ["Si", 0.5, 0.25, 0.1728], ["Si", 0.75, 0.0, 0.1728], ["Si", 0.5, 0.75, 0.1728], ["Si", 0.75, 0.5, 0.1728], ["Si", 0.125, 0.125, 0.1296], ["Si", 0.375, 0.375, 0.1296], ["Si", 0.125, 0.625, 0.1296], ["Si", 0.375, 0.875, 0.1296], ["Si", 0.625, 0.125, 0.1296], ["Si", 0.875, 0.375, 0.1296], ["Si", 0.625, 0.625, 0.1296], ["Si", 0.875, 0.875, 0.1296], ["Si", 0.0, 0.0035, 0.0851], ["Si", 0.2489, 0.2476, 0.0861], ["Si", 0.9966, 0.506, 0.0852], ["Si", 0.2477, 0.7486, 0.0848], ["Si", 0.4999, 0.0032, 0.0872], ["Si", 0.7473, 0.2497, 0.0853], ["Si", 0.4986, 0.5021, 0.0853], ["Si", 0.7514, 0.7465, 0.0858], ["Si", 0.1229, 0.3764, 0.0448], ["Si", 0.3764, 0.1238, 0.0424], ["Si", 0.1233, 0.8764, 0.0413], ["Si", 0.3714, 0.6221, 0.04], ["Si", 0.6205, 0.3742, 0.0419], ["Si", 0.8727, 0.1273, 0.0405], ["Si", 0.6252, 0.8769, 0.0459], ["Si", 0.8726, 0.6276, 0.0381], ["Si", 0.9832, 0.274, 0.0002], ["Si", 0.2831, 0.9691, 0.0009], ["Si", 0.9724, 0.7852, 0.9966], ["Si", 0.2576, 0.4775, 0.9982], ["Si", 0.4708, 0.2741, 0.9989], ["Si", 0.7564, 0.986, 0.9997], ["Si", 0.4913, 0.7657, 0.0024], ["Si", 0.7663, 0.4716, 0.9978], ["O", 0.4528, 0.8093, 0.8774], ["O", 0.3067, 0.2703, 0.7232], ["O", 0.7049, 0.7866, 0.6323], ["O", 0.2494, 0.0162, 0.9536], ["O", 0.2002, 0.2374, 0.475], ["Zn", 0.085, 0.2991, 0.8217], ["O", 0.4216, 0.289, 0.825], ["O", 0.8762, 0.3725, 0.9867], ["O", 0.0125, 0.3872, 0.7138], ["O", 0.1923, 0.6936, 0.5813], ["O", 0.5457, 0.1979, 0.7436], ["Zn", 0.6015, 0.3258, 0.6004], ["Zn", 0.9292, 0.9721, 0.676], ["O", 0.2311, 0.4541, 0.6473], ["O", 0.4655, 0.7015, 0.6462], ["Zn", 0.478, 0.3246, 0.7023], ["O", 0.7253, 0.9466, 0.7251], ["Lu", 0.319, 0.1131, 0.8329], ["Zn", 0.33, 0.8481, 0.7635], ["Zn", 0.1505, 0.5227, 0.5961], ["O", 0.6825, 0.0203, 0.9554], ["O", 0.4438, 0.7481, 0.7325], ["O", 0.1994, 0.7349, 0.6692], ["O", 0.9354, 0.9571, 0.7837], ["Zn", 0.6369, 0.8588, 0.9286], ["Zn", 0.0868, 0.6273, 0.9209], ["Zn", 0.584, 0.5821, 0.9206], ["Lu", 0.6083, 0.2599, 0.8066], ["O", 0.9909, 0.4889, 0.8953], ["O", 0.8744, 0.364, 0.4397], ["O", 0.9385, 0.5913, 0.7617], ["O", 0.5244, 0.532, 0.4788], ["Lu", 0.564, 0.9201, 0.8312], ["Lu", 0.4345, 0.9241, 0.5437], ["O", 0.9245, 0.7384, 0.8295], ["O", 0.5272, 0.0092, 0.4884], ["O", 0.6659, 0.7716, 0.7985], ["Zn", 0.8218, 0.0196, 0.8563], ["O", 0.1712, 0.8563, 0.7872], ["Zn", 0.4457, 0.0899, 0.6283], ["Zn", 0.3393, 0.3515, 0.6091], ["Lu", 0.6572, 0.1171, 0.693], ["O", 0.0365, 0.1099, 0.6979], ["O", 0.8004, 0.0123, 0.5527], ["O", 0.2187, 0.5529, 0.7385], ["O", 0.1907, 0.509, 0.9531], ["O", 0.4987, 0.7402, 0.551], ["O", 0.3762, 0.87, 0.4494], ["O", 0.9713, 0.2892, 0.6342], ["Lu", 0.1041, 0.0212, 0.7545], ["O", 0.4802, 0.4641, 0.5905], ["Lu", 0.9154, 0.1355, 0.5944], ["Lu", 0.0518, 0.7746, 0.6259], ["Zn", 0.1608, 0.7929, 0.5291], ["O", 0.7991, 0.2201, 0.7348], ["O", 0.7162, 0.8856, 0.8775], ["Lu", 0.8573, 0.4067, 0.7614], ["O", 0.7963, 0.0602, 0.6456], ["O", 0.5425, 0.2444, 0.6513], ["Lu", 0.092, 0.3572, 0.5209], ["O", 0.4192, 0.9945, 0.7912], ["Zn", 0.8024, 0.0611, 0.7666], ["Lu", 0.1184, 0.0974, 0.9136], ["Zn", 0.1945, 0.0411, 0.5959], ["O", 0.9982, 0.4871, 0.5608], ["O", 0.3762, 0.3776, 0.4497], ["Zn", 0.7611, 0.727, 0.8513], ["Lu", 0.8441, 0.7831, 0.7599], ["Lu", 0.0711, 0.8666, 0.8437], ["O", 0.0559, 0.1849, 0.5487], ["O", 0.0369, 0.9726, 0.6153], ["O", 0.2066, 0.7169, 0.4774], ["O", 0.861, 0.8842, 0.986], ["O", 0.4688, 0.4836, 0.7254], ["Lu", 0.9012, 0.6177, 0.52], ["Lu", 0.5795, 0.6027, 0.7689], ["Zn", 0.1516, 0.09, 0.5066], ["Lu", 0.1637, 0.2777, 0.6776], ["O", 0.738, 0.5779, 0.5536], ["O", 0.7109, 0.6773, 0.7192], ["Lu", 0.4274, 0.4161, 0.5261], ["O", 0.7138, 0.202, 0.4709], ["O", 0.2377, 0.9622, 0.5352], ["Zn", 0.1196, 0.3754, 0.917], ["Lu", 0.352, 0.6465, 0.8629], ["O", 0.2701, 0.984, 0.7187], ["Lu", 0.056, 0.5852, 0.7072], ["O", 0.9652, 0.5972, 0.6417], ["O", 0.648, 0.2877, 0.8782], ["O", 0.3887, 0.8671, 0.985], ["O", 0.5587, 0.0255, 0.5816], ["O", 0.7501, 0.6971, 0.4759], ["Zn", 0.2977, 0.892, 0.6704], ["Lu", 0.349, 0.6069, 0.6923], ["Zn", 0.3651, 0.9415, 0.9072], ["O", 0.9501, 0.8014, 0.693], ["Zn", 0.6162, 0.1385, 0.9139], ["O", 0.715, 0.4919, 0.9501], ["Zn", 0.8045, 0.66, 0.6669], ["O", 0.0442, 0.2388, 0.9545], ["O", 0.6776, 0.4322, 0.7847], ["Lu", 0.7964, 0.4244, 0.8883], ["O", 0.2293, 0.2509, 0.89], ["O", 0.5106, 0.2346, 0.9514], ["O", 0.2226, 0.9806, 0.8707], ["O", 0.9758, 0.0201, 0.8782], ["O", 0.5692, 0.7256, 0.9595], ["O", 0.7146, 0.5077, 0.6425], ["Zn", 0.9151, 0.9285, 0.5197], ["Lu", 0.5905, 0.8218, 0.692], ["Zn", 0.7083, 0.9434, 0.6042], ["O", 0.1826, 0.446, 0.8236], ["O", 0.0325, 0.7594, 0.9515], ["O", 0.5048, 0.2573, 0.5444], ["O", 0.9814, 0.7805, 0.5424], ["O", 0.7615, 0.2722, 0.5778], ["O", 0.0168, 0.013, 0.4772], ["O", 0.0194, 0.508, 0.4762], ["Lu", 0.3221, 0.4269, 0.7765], ["O", 0.4774, 0.0705, 0.8796], ["Lu", 0.861, 0.4361, 0.6075], ["O", 0.7007, 0.5783, 0.8721], ["Zn", 0.613, 0.6565, 0.5124], ["O", 0.4324, 0.5112, 0.9021], ["Zn", 0.3996, 0.0976, 0.7341], ["Lu", 0.6048, 0.6238, 0.6045], ["Zn", 0.3476, 0.7355, 0.6037], ["Zn", 0.9158, 0.243, 0.6901], ["O", 0.3343, 0.922, 0.6109], ["O", 0.9225, 0.3756, 0.8234], ["Lu", 0.4282, 0.3221, 0.8944], ["O", 0.8729, 0.8709, 0.4433], ["O", 0.1533, 0.1576, 0.7987], ["O", 0.6998, 0.0799, 0.8178], ["O", 0.4182, 0.5805, 0.8068], ["Lu", 0.0292, 0.5659, 0.8292], ["O", 0.2496, 0.4114, 0.553], ["O", 0.3618, 0.3735, 0.9857], ["O", 0.2807, 0.1842, 0.6244], ["O", 0.5018, 0.9973, 0.6794], ["Lu", 0.6549, 0.1434, 0.5306], ["O", 0.1572, 0.6886, 0.8665]]}, "structure_after_r2scan": {"lattice_angstrom": [[10.88, 0.0, 0.0], [0.0, 10.88, 0.0], [0.0, 0.0, 31.487]], "sites_fractional": [["Si", 0.9772, 0.9763, 0.4287], ["Si", 0.2725, 0.2757, 0.4314], ["Si", 0.9777, 0.4718, 0.4287], ["Si", 0.2697, 0.7711, 0.4354], ["Si", 0.4838, 0.9763, 0.4392], ["Si", 0.7687, 0.2636, 0.429], ["Si", 0.4816, 0.484, 0.4316], ["Si", 0.7745, 0.7638, 0.4302], ["Si", 0.1294, 0.3756, 0.3875], ["Si", 0.3808, 0.1228, 0.3937], ["Si", 0.1301, 0.8746, 0.3898], ["Si", 0.3731, 0.6283, 0.3908], ["Si", 0.6247, 0.3758, 0.3894], ["Si", 0.875, 0.1228, 0.3871], ["Si", 0.6229, 0.8736, 0.3924], ["Si", 0.8786, 0.6231, 0.3873], ["Si", 0.0023, 0.2483, 0.345], ["Si", 0.2523, 0.0037, 0.347], ["Si", 0.0045, 0.7506, 0.3455], ["Si", 0.2513, 0.5042, 0.3454], ["Si", 0.5002, 0.2483, 0.3467], ["Si", 0.7464, 0.9974, 0.346], ["Si", 0.5008, 0.7498, 0.3467], ["Si", 0.748, 0.5006, 0.3452], ["Si", 0.125, 0.125, 0.3023], ["Si", 0.375, 0.375, 0.3023], ["Si", 0.125, 0.625, 0.3023], ["Si", 0.375, 0.875, 0.3023], ["Si", 0.625, 0.125, 0.3023], ["Si", 0.875, 0.375, 0.3023], ["Si", 0.625, 0.625, 0.3023], ["Si", 0.875, 0.875, 0.3023], ["Si", 0.0, 0.0, 0.2591], ["Si", 0.25, 0.25, 0.2591], ["Si", 0.0, 0.5, 0.2591], ["Si", 0.25, 0.75, 0.2591], ["Si", 0.5, 0.0, 0.2591], ["Si", 0.75, 0.25, 0.2591], ["Si", 0.5, 0.5, 0.2591], ["Si", 0.75, 0.75, 0.2591], ["Si", 0.125, 0.375, 0.216], ["Si", 0.375, 0.125, 0.216], ["Si", 0.125, 0.875, 0.216], ["Si", 0.375, 0.625, 0.216], ["Si", 0.625, 0.375, 0.216], ["Si", 0.875, 0.125, 0.216], ["Si", 0.625, 0.875, 0.216], ["Si", 0.875, 0.625, 0.216], ["Si", 0.0, 0.25, 0.1728], ["Si", 0.25, 0.0, 0.1728], ["Si", 0.0, 0.75, 0.1728], ["Si", 0.25, 0.5, 0.1728], ["Si", 0.5, 0.25, 0.1728], ["Si", 0.75, 0.0, 0.1728], ["Si", 0.5, 0.75, 0.1728], ["Si", 0.75, 0.5, 0.1728], ["Si", 0.125, 0.125, 0.1296], ["Si", 0.375, 0.375, 0.1296], ["Si", 0.125, 0.625, 0.1296], ["Si", 0.375, 0.875, 0.1296], ["Si", 0.625, 0.125, 0.1296], ["Si", 0.875, 0.375, 0.1296], ["Si", 0.625, 0.625, 0.1296], ["Si", 0.875, 0.875, 0.1296], ["Si", 0.001, 0.0023, 0.0855], ["Si", 0.2493, 0.2477, 0.0865], ["Si", 0.9968, 0.5052, 0.0855], ["Si", 0.2486, 0.748, 0.0851], ["Si", 0.4998, 0.0032, 0.0876], ["Si", 0.748, 0.2495, 0.0857], ["Si", 0.4988, 0.5012, 0.0856], ["Si", 0.7522, 0.7463, 0.0862], ["Si", 0.1237, 0.3761, 0.0451], ["Si", 0.3762, 0.1237, 0.0428], ["Si", 0.1236, 0.875, 0.0419], ["Si", 0.3723, 0.6217, 0.0401], ["Si", 0.6208, 0.3733, 0.0423], ["Si", 0.8744, 0.1272, 0.0414], ["Si", 0.6263, 0.8776, 0.0469], ["Si", 0.8726, 0.6268, 0.0384], ["Si", 0.9841, 0.2736, 0.0011], ["Si", 0.2823, 0.9695, 0.0019], ["Si", 0.9731, 0.7835, 0.9975], ["Si", 0.2583, 0.4765, 0.9986], ["Si", 0.4721, 0.2727, 0.9996], ["Si", 0.7583, 0.986, 0.0013], ["Si", 0.4933, 0.7667, 0.0036], ["Si", 0.7664, 0.471, 0.9988], ["O", 0.4506, 0.8105, 0.877], ["O", 0.2996, 0.2706, 0.7236], ["O", 0.7011, 0.7873, 0.6321], ["O", 0.2479, 0.0146, 0.9544], ["O", 0.2031, 0.2398, 0.4757], ["Zn", 0.0693, 0.2958, 0.817], ["O", 0.4184, 0.2913, 0.8252], ["O", 0.8769, 0.3722, 0.9884], ["O", 0.0064, 0.3914, 0.7131], ["O", 0.1925, 0.6946, 0.5807], ["O", 0.5402, 0.198, 0.7436], ["Zn", 0.5983, 0.3234, 0.5994], ["Zn", 0.9316, 0.9745, 0.6741], ["O", 0.2316, 0.4546, 0.6464], ["O", 0.4626, 0.7027, 0.6456], ["Zn", 0.4708, 0.3221, 0.7017], ["O", 0.7172, 0.9484, 0.7256], ["Lu", 0.3155, 0.116, 0.8326], ["Zn", 0.3251, 0.8459, 0.7624], ["Zn", 0.1517, 0.5233, 0.5947], ["O", 0.6845, 0.0216, 0.957], ["O", 0.4403, 0.7454, 0.7319], ["O", 0.1938, 0.7345, 0.6688], ["O", 0.9301, 0.9581, 0.7842], ["Zn", 0.6426, 0.8605, 0.93], ["Zn", 0.0829, 0.6232, 0.9214], ["Zn", 0.5832, 0.5826, 0.9222], ["Lu", 0.6044, 0.262, 0.8057], ["O", 0.9896, 0.4845, 0.8951], ["O", 0.8759, 0.3654, 0.4406], ["O", 0.9343, 0.5956, 0.7619], ["O", 0.5252, 0.5312, 0.4789], ["Lu", 0.561, 0.9223, 0.8307], ["Lu", 0.4321, 0.9249, 0.5416], ["O", 0.9213, 0.7391, 0.8304], ["O", 0.5292, 0.0126, 0.4874], ["O", 0.6607, 0.7719, 0.7987], ["Zn", 0.8228, 0.0185, 0.8544], ["O", 0.166, 0.8532, 0.7868], ["Zn", 0.4419, 0.0878, 0.6274], ["Zn", 0.3379, 0.3496, 0.6083], ["Lu", 0.6543, 0.1183, 0.6925], ["O", 0.0333, 0.1136, 0.6983], ["O", 0.799, 0.012, 0.5522], ["O", 0.2147, 0.5538, 0.7374], ["O", 0.1909, 0.5061, 0.9533], ["O", 0.4953, 0.7401, 0.5511], ["O", 0.377, 0.8719, 0.4507], ["O", 0.9682, 0.2901, 0.6338], ["Lu", 0.099, 0.0189, 0.754], ["O", 0.4787, 0.4638, 0.59], ["Lu", 0.9129, 0.1368, 0.5935], ["Lu", 0.0494, 0.774, 0.624], ["Zn", 0.159, 0.7935, 0.5282], ["O", 0.7935, 0.2237, 0.7346], ["O", 0.7132, 0.8893, 0.8777], ["Lu", 0.847, 0.4146, 0.7594], ["O", 0.7936, 0.0608, 0.6453], ["O", 0.5377, 0.2438, 0.6505], ["Lu", 0.0895, 0.3564, 0.5203], ["O", 0.4135, 0.9945, 0.7912], ["Zn", 0.7983, 0.0632, 0.7659], ["Lu", 0.1183, 0.0971, 0.9137], ["Zn", 0.1915, 0.043, 0.5949], ["O", 0.9964, 0.4879, 0.5608], ["O", 0.3771, 0.3787, 0.4492], ["Zn", 0.757, 0.7288, 0.8514], ["Lu", 0.8384, 0.7849, 0.7597], ["Lu", 0.071, 0.8652, 0.8441], ["O", 0.057, 0.184, 0.549], ["O", 0.0345, 0.9739, 0.6159], ["O", 0.2096, 0.7163, 0.4775], ["O", 0.8614, 0.883, 0.9875], ["O", 0.4632, 0.4823, 0.7249], ["Lu", 0.9, 0.6195, 0.5198], ["Lu", 0.5707, 0.6053, 0.768], ["Zn", 0.1519, 0.0912, 0.5057], ["Lu", 0.1597, 0.2801, 0.6768], ["O", 0.7367, 0.5799, 0.554], ["O", 0.7063, 0.6788, 0.7193], ["Lu", 0.4251, 0.4149, 0.5251], ["O", 0.7171, 0.2068, 0.4718], ["O", 0.2353, 0.9629, 0.5347], ["Zn", 0.1206, 0.373, 0.9164], ["Lu", 0.3509, 0.6473, 0.8637], ["O", 0.2656, 0.9804, 0.7184], ["Lu", 0.0513, 0.5904, 0.707], ["O", 0.9623, 0.5992, 0.6412], ["O", 0.6454, 0.2885, 0.878], ["O", 0.3895, 0.868, 0.9876], ["O", 0.5559, 0.0238, 0.5806], ["O", 0.7493, 0.7011, 0.4766], ["Zn", 0.2905, 0.8915, 0.669], ["Lu", 0.3443, 0.6041, 0.6902], ["Zn", 0.3653, 0.9438, 0.9068], ["O", 0.9452, 0.8037, 0.6929], ["Zn", 0.6174, 0.1373, 0.9139], ["O", 0.7145, 0.4897, 0.9509], ["Zn", 0.8033, 0.6636, 0.667], ["O", 0.0431, 0.2379, 0.955], ["O", 0.669, 0.4363, 0.7847], ["Lu", 0.7927, 0.4248, 0.8877], ["O", 0.2329, 0.2496, 0.8915], ["O", 0.5128, 0.2343, 0.952], ["O", 0.2223, 0.9804, 0.8706], ["O", 0.9749, 0.0203, 0.8782], ["O", 0.5706, 0.7285, 0.9603], ["O", 0.7138, 0.5085, 0.6433], ["Zn", 0.911, 0.927, 0.5178], ["Lu", 0.5856, 0.8225, 0.6912], ["Zn", 0.7062, 0.9435, 0.6036], ["O", 0.1717, 0.4378, 0.8212], ["O", 0.032, 0.7568, 0.9521], ["O", 0.5023, 0.2556, 0.5442], ["O", 0.9803, 0.7821, 0.5429], ["O", 0.7599, 0.2729, 0.5772], ["O", 0.0154, 0.0168, 0.4768], ["O", 0.019, 0.5101, 0.4766], ["Lu", 0.3164, 0.4271, 0.776], ["O", 0.4762, 0.0729, 0.8795], ["Lu", 0.8592, 0.4375, 0.6071], ["O", 0.6983, 0.5807, 0.8735], ["Zn", 0.6115, 0.6568, 0.5122], ["O", 0.4321, 0.5118, 0.9029], ["Zn", 0.397, 0.0932, 0.7329], ["Lu", 0.603, 0.6222, 0.6046], ["Zn", 0.351, 0.7376, 0.6008], ["Zn", 0.9114, 0.2458, 0.6901], ["O", 0.331, 0.9227, 0.6101], ["O", 0.911, 0.3792, 0.8219], ["Lu", 0.4294, 0.3218, 0.8949], ["O", 0.8729, 0.8731, 0.4442], ["O", 0.1451, 0.1521, 0.7999], ["O", 0.6968, 0.0817, 0.8177], ["O", 0.4121, 0.5786, 0.8073], ["Lu", 0.0248, 0.5649, 0.8287], ["O", 0.2475, 0.4104, 0.5526], ["O", 0.3628, 0.3723, 0.9871], ["O", 0.2774, 0.1842, 0.6245], ["O", 0.4977, 0.9992, 0.6797], ["Lu", 0.6537, 0.143, 0.5297], ["O", 0.1544, 0.6854, 0.8668]]}, "definitions": "The barrier for holes is the channel's valence edge less the insulator's, and that for electrons is the insulator's conduction edge less the channel's. By our own rule, the glass's valence edge passes over one filled level for every 20 anions, which in oxides usually puts it 0.2 to 0.7 eV under the highest, and with nitrogen can put it further. Its conduction edge passes over up to as many empty levels that are spread over fewer than ten atoms.", "run_times": ["r²SCAN and HSE06 on the channel's crystal in our DFT code (8 atoms): 26 s on 16 vCPUs (Intel Xeon).", "melt, quench and vibrations of the glass with PET-MAD, 6 runs (117 atoms): 1,003 to 3,613 s each on 4 vCPUs (AMD EPYC, Intel Xeon).", "r²SCAN relaxation of the glass in our DFT code, 6 runs (117 atoms): 285 to 1,067 s each on 16 vCPUs (AMD EPYC, Intel Xeon).", "levels of the glass in our DFT code, once with HSE06 and twice with dielectric-dependent PBE0, 6 runs (117 atoms): 685 to 1,386 s each on 16 vCPUs (AMD EPYC, Intel Xeon).", "melt and quench of the insulator on the channel with PET-MAD, 10 runs (230 atoms): 539 to 2,230 s each on 16 vCPUs (AMD EPYC, Intel Xeon).", "r²SCAN relaxation of the stack in our DFT code, 10 runs (230 atoms): 140 to 418 s each on 16 vCPUs (AMD EPYC, Intel Xeon)."]}